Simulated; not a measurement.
{"formula": "TaW", "space_group": "Cmme", "property": "orbital make-up of the electronic states", "method": {"name": "r²SCAN, with Löwdin's projections of the states", "program": "our DFT code", "known_error": "In our tests on 61 crystals, our DFT code and VASP agreed within 0.05 eV on a centre and 1 point on a share nine times in ten, but another choice of orbitals often changes a share by 10 to 60% of itself, and typically moves a centre by 0.1 eV, or by 0.3 for an early metal's d and 0.7 for a metal's p."}, "notes": ["Our DFT code projects the states on free atoms' orbitals, made orthogonal by Löwdin's method, and our own script averages over energy, so counts and shares are approximate.", "A shell's centre is the mean energy of the middle 80% of its filled states, over all its element's atoms, and its marks are the means around their 10% and 90% points. Its count includes its share of the bonds, so a formally empty shell has one too.", "Energies are from the Fermi level, and states are counted down to −17 eV. A shell may have gaps between its marks, so its centre is a mean and needn't be a level. Weight in a distant band can pull a mark far out, and the centre too.", "Densities of states are of both spins, and are converged to about 5%, except beside narrow peaks and in dips. Those at the Fermi level are averaged over about 0.1 eV, so beside a steep edge they take in its tail.", "The rest of the states lies in shells that aren't named, such as most elements' outer s, or in no orbital, as between the atoms. Most metals' empty p shells aren't projected on, so their neighbours' counts and shares take in part of that weight.", "These states are calculated without spin–orbit coupling, which would split Ta 5d and W 5d."], "values": {"filled_shells": {"Ta 5d": {"electrons_per_atom": 4.1, "centre_eV": -1.9, "lower_mark_eV": -4.1, "upper_mark_eV": -0.4}, "W 5d": {"electrons_per_atom": 4.9, "centre_eV": -2.52, "lower_mark_eV": -4.7, "upper_mark_eV": -0.7}}, "states_at_the_fermi_level_per_eV_per_atom": 0.68, "mean_states_per_eV_per_atom_in_ranges_from_the_fermi_level": {"−1.5 to 0 eV": 1.18, "−0.3 to 0 eV": 0.77, "0 to 0.3 eV": 0.6, "0 to 1.5 eV": 0.42}, "shares_at_the_fermi_level_percent": {"Ta 5d": 53, "W 5d": 31, "the rest": 16}, "states_at_the_fermi_level_per_eV_per_atom_of_its_element": {"Ta 5d": 0.72, "W 5d": 0.42}}, "structure": {"cell": {"a": 3.219, "b": 4.616, "c": 9.067}, "sites": [["Ta", "4g", 0, 0.25, 0.1309], ["W", "4g", 0, 0.25, 0.6192]], "relaxed_in": "r²SCAN", "starting_structure": "a calculated one from the Alexandria database"}, "ground_state": {"method": "r²SCAN", "program": "our DFT code", "energy_above_hull_meV_per_atom": 63, "magnetic_order": "none"}, "notes_on_the_results": {"notes": ["Within 1.5 eV of the Fermi level the density of states, per eV and atom and averaged over about 0.1 eV, is highest (1.37) at −1.00 eV. It stays above half of that from −2.78 to −0.03 eV, which reaches beyond those 1.5 eV. Within 1.5 eV of the Fermi level it is lowest (0.32) at +0.60 eV.", "The remaining notes are on the crystal's structure and ground state.", "The crystal lies 63 meV per atom above another structure of this formula, one from OQMD in space group Imma."]}, "run_times": {"this_property": ["Our DFT code, r²SCAN single point with density of states (4 atoms, 676 k-points, 5,000-point k-mesh for the density of states): 36 s on 4 vCPUs (AMD EPYC)."]}}